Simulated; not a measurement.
{"film": "amorphous Ga–Zn oxide (Ga:Zn = 5:1)", "defect": "one added H", "method": "Plane-wave PAW DFT in VASP 6.6.1, with the potentials In_d, Ga_d_GW, Zn, O and H, at 450 eV, in a periodic amorphous cell of about 72 metal atoms, made self-consistent at the one k-point (¼, ¼, ¼). Each run begins with a rough one in PBEsol, which in a charged cell gives a BRMIX warning, as it starts from neutral atoms. Every run is a single point at a structure that r²SCAN relaxed in our DFT code, in a cell that a learned potential had quenched. A defect's structure is a minimum from a search about one site. It needn't be the lowest there, nor its charge the stable one. The cell has one defect for about 100 O, and a uniform background cancels any charge. Its O are matched to the perfect film's by the least movement, which also names any vacant site, and a distance from the defect is from the nearest of that site and its H. r²SCAN and LAK are meta-GGAs, and HSE06 is a screened hybrid. A quadrupole coupling, as NMR sees it, is C_Q = eQV_zz/h, where V_zz is the largest principal value in size of the electric field gradient at the nucleus, with the atoms at rest and no spin. η is that tensor's asymmetry, from 0 to 1, and near 1 the sign of C_Q means little. Q is 2.85783 for ²H, −25.58 for ¹⁷O, 772 for ¹¹⁵In, 107 for ⁷¹Ga and 122 for ⁶⁷Zn, in mb (Pyykkö, Mol. Phys. 116, 1328, 2018), the last good to 8%. The cores are frozen, so their polarisation is left out. The atoms described are any H, any hydroxyl's O, the nearest metal to any H on metal and, where electrons are trapped, the nearby metal or pair of metals whose spheres gain most s electrons in r²SCAN. Beside an H, those must also match the metals that hold the electrons in our DFT code. If that leaves no O or no metal, the most changed one is added, which is that within 4 Å whose 1s level the defect moves most, up or down. In, Ga and Zn count as bonded to O within 2.65, 2.35 and 2.5 Å, and to H within 2.45, 2.2 and 2.25, and H to O within 1.3.", "film's_making": "The film is modelled by 8 cubic, periodic and stoichiometric cells of 174 atoms, with no surface and no hydrogen of their own. A learned potential cooled each from a melt, at 10 K/ps from 1,900 to 700 K, at no pressure. r²SCAN relaxed the cells to zero pressure, though a cube keeps a shear stress of about 1 GPa, and aged them: it put a vacancy (neutral, and +2) or a proton at each O, or a hydride beside each metal atom, relaxed, undid that and relaxed again, and kept any form that was over 0.04 eV lower with no O–O or metal–metal bond. A wider search can still find lower ones. A sputtered or ALD film isn't made so, and its structure may differ.", "known_errors": "Against PySCF's r²SCAN with all electrons in 11 small molecules, the gradients at In, Ga and Zn were on average 10 to 12% too small with the usual potentials, and 2 to 4% with semicore ones, which free the next s and p shells. With either they were about 4% too small at O, and 3% too large at H. In four cells of amorphous InGaZnO₄, semicore potentials raised In's by 10%, Ga's by 9% and Zn's by 4%. No value here is corrected for that. In five defects' cells with the usual potentials, a cutoff of 600 eV or four k-points moved an element's in r²SCAN by under 1% on average. No larger cell was tried, and no second code has repeated a film.", "lab_check": "Against seven measured couplings of Zn, Ga and O in crystalline oxides and hydroxides, r²SCAN's median miss was 20%, which misses our bar of 15%, LAK's 20% and HSE06's 18%. r²SCAN's were 20 to 26% too small at three Ga, 43% at the one Zn, and up to 17% too large at three O. With semicore potentials, which we tried afterwards, its median miss was 18%. We found none at In or H, or in a film.", "series": "Quadrupole couplings: added H atoms in amorphous Ga–Zn oxide (Ga:Zn = 5:1)", "cell": {"name": "cell 5, site 85", "atoms_with_no_defect": "Ga60 Zn12 O102", "side_Å": 12.83, "film's_density_g/cm³": 5.2}, "charge": "−1", "hydrogen_is": "H on metal", "atoms_within_4_Å_of_the_defect_or_described_below,_by_their_numbers_in_this_cell,_xyz_in_Å": "H 174: 0.00 0.00 0.00; Ga 5: -0.31 1.20 -1.01; Zn 60: -1.12 -1.26 1.16; O 165: -1.11 0.51 2.14; O 128: 0.15 0.19 -2.58; O 89: -2.10 1.69 -0.37; O 138: 2.14 -1.47 -0.86; O 149: 0.74 2.71 -0.10; O 135: -1.06 -2.65 -0.71; O 118: 0.35 -2.34 1.87; Ga 23: 1.28 -1.26 -2.47; Zn 71: 3.05 0.12 -0.30; Zn 62: 1.62 -2.75 0.49; O 85: -3.11 -1.03 -0.12; O 97: 2.84 1.07 1.40; Zn 67: -2.07 2.11 1.62; O 155: -0.61 2.53 -2.46; O 161: 2.82 1.55 -1.61; Ga 11: 2.03 2.70 1.35; Ga 29: -2.63 -2.23 -1.50; Ga 1: -3.71 0.60 -0.89; Ga 46: -0.46 0.48 3.81", "about_this_form": ["This form came from a search for H on metal, which usually isn't the lowest at this charge: in r²SCAN a hydroxyl beside a metal–metal bond is often lower.", "The film doesn't go back once this defect is undone, so its changes include a lasting rearrangement."], "nuclei": [{"nucleus": "²H of atom 174", "is": "an H on metal", "neighbours_(and_how_many_O_each_metal_has)": "Ga at 1.60 Å (4 O), Zn at 2.05 Å (5 O); nearest O at 2.47 and 2.59 Å", "C_Q_MHz": {"r²SCAN": 0.071, "LAK": 0.074, "HSE06": 0.073}, "η": {"r²SCAN": 0.14, "LAK": 0.13, "HSE06": 0.15}}, {"nucleus": "¹⁷O of atom 155", "is": "the most changed O within 4 Å", "neighbours_(and_how_many_O_each_metal_has)": "Ga at 1.87 Å (5 O), Ga at 1.89 Å (6 O), Ga at 1.99 Å (4 O)", "from_the_defect_Å": 3.58, "in_the_perfect_film": "Ga at 1.83 Å (4 O), Ga at 1.89 Å (4 O), Ga at 2.02 Å (6 O)", "moved_from_there_Å": 0.41, "in_the_perfect_film_in_r²SCAN": {"C_Q_MHz": 5.76, "η": 0.57}, "C_Q_MHz": {"r²SCAN": 4.12, "LAK": 3.85, "HSE06": 4.27}, "η": {"r²SCAN": 0.57, "LAK": 0.57, "HSE06": 0.59}}, {"nucleus": "⁷¹Ga of atom 5", "is": "the nearest metal to an H on metal", "neighbours": "O at 1.92, 1.96, 1.99 and 2.06 Å; H at 1.60 Å; nearest metal Ga at 2.87 Å", "from_the_defect_Å": 1.6, "in_the_perfect_film": "O at 1.78, 1.88, 1.89 and 1.89 Å; nearest metal Ga at 2.81 Å", "moved_from_there_Å": 0.2, "in_the_perfect_film_in_r²SCAN": {"C_Q_MHz": -22.4, "η": 0.32}, "C_Q_MHz": {"r²SCAN": 30.7, "LAK": 30.8, "HSE06": 31.5}, "η": {"r²SCAN": 0.83, "LAK": 0.84, "HSE06": 0.84}}], "other_atoms_within_4_Å": {"columns": "the atom (and its neighbours), its distance from the defect in Å, C_Q in MHz in the perfect film in r²SCAN, the same here in r²SCAN, LAK and HSE06, and η here in r²SCAN", "rows": ["Zn 60 (5 O and 1 H, was 6 O) 2.05 12.8 -14.3 -14.6 -14.7 0.85", "O 165 (GaZn2) 2.47 4.86 5.38 5.02 5.54 0.46", "O 128 (Ga3, was Ga2Zn) 2.59 5.32 3.81 3.48 3.99 0.52", "O 89 (Ga3Zn) 2.73 2.31 1.96 1.88 2.00 0.27", "O 138 (GaZn2) 2.73 4.59 5.55 5.19 5.68 0.29", "O 149 (Ga4, was Ga3) 2.82 4.43 2.32 2.20 2.40 0.38", "O 135 (Ga2Zn) 2.95 3.08 4.40 4.05 4.61 0.69", "O 118 (GaZn2) 3.01 5.31 4.86 4.44 5.06 0.58", "Ga 23 (4 O) 3.05 10.1 -10.3 -10.3 -10.8 0.07", "Zn 71 (4 O) 3.07 25.1 24.0 24.5 24.5 0.51", "Zn 62 (4 O) 3.23 -13.0 -14.3 -14.4 -14.8 0.88", "O 85 (Ga3Zn) 3.28 3.02 2.93 2.79 3.06 0.92", "O 97 (Ga2Zn) 3.34 4.80 4.89 4.58 5.06 0.78", "Zn 67 (4 O) 3.37 -14.4 12.1 12.2 12.4 0.70", "O 161 (Ga2Zn) 3.60 5.09 5.22 4.90 5.40 0.55", "Ga 11 (4 O) 3.64 17.5 18.2 18.2 18.8 0.29", "Ga 29 (4 O) 3.76 -30.8 -29.6 -29.7 -31.2 0.17", "Ga 1 (5 O) 3.86 -11.4 12.1 12.1 12.4 0.63", "Ga 46 (4 O) 3.86 22.7 22.7 22.8 23.7 0.74"]}, "run_times": ["r²SCAN ground state, with core levels and field gradients, in VASP, 2 runs (174 to 175 atoms): 496 to 606 s each on 16 vCPUs (Intel Xeon).", "LAK ground state, with core levels and field gradients, in VASP (175 atoms): 852 s on 16 vCPUs (AMD EPYC).", "HSE06 ground state, with core levels and field gradients, in VASP (175 atoms): 6,178 s on 16 vCPUs (Intel Xeon)."]}